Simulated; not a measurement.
{"formula": "UCo4B4", "space_group": "P4_2/nmc", "property": "magnetic ordering temperature, exchange couplings and magnons", "method": {"name": "r²SCAN linear response, with a classical Monte Carlo", "program": "The DFT code and UppASD 6.0.2"}, "notes": ["The spins are turned slightly, with all the electrons free to relax, and the energy is mapped on E = −Σ J e·e over pairs of unit vectors, so a positive J favours parallel spins.", "The response is on a k-mesh of 500 points, with 192 empty bands and a smearing of 0.1 eV.", "The Curie–Weiss temperature is much rougher than an ordering temperature, and can have the wrong sign where couplings compete.", "The remaining notes are on the crystal's structure and ground state.", "r²SCAN puts the magnetic metals Cr, Fe and Co too low in energy beside many of their compounds, so one that has been made can seem unstable, most of all where that element is among its competing phases.", "A partly filled 5f shell has several states in r²SCAN, and a calculation can end in one that is up to 0.1 eV per atom above the lowest, with another gap and another ranking of the magnetic orders. In our tests, r²SCAN's volumes for metals with moments on uranium ran from 4% too small to 7% too large.", "DFT can miss strong correlation in the 5f bands of uranium, so the real states at the Fermi level may be quite different.", "r²SCAN can give a metal moments that are too large, or that the real one lacks, and can choose the wrong order."], "caution": "Some of these results are doubtful; see the notes after them.", "values": {"curie_temperature_K": null}, "structure": {"origin_choice": 2, "cell": {"a": 5.021, "c": 6.966}, "sites": [["U", "2a", 0.75, 0.25, 0.75], ["Co", "8g", 0.25, 0.5037, 0.6157], ["B", "8g", 0.25, 0.0769, 0.9099]], "relaxed_in": "r²SCAN", "starting_structure": "a measured one from the Crystallography Open Database"}, "ground_state": {"method": "r²SCAN", "program": "dft", "energy_above_hull_meV_per_atom": 18, "magnetic_order": "ferrimagnetic", "kind_of_order_is_decided_in_this_method": false}, "notes_on_the_results": {"notes": ["Because of the f moments of U, none of the figures below is given as a value.", "In this calculation it is a metal. Its spins are U 1.64 and Co 0.79 μB, with what they induce around them. Spin–orbit coupling is left out, and the functional describes the f moments of U badly, so what follows may be far from the truth.", "The chief couplings in meV, each with the first atom's number of such neighbours and how their spins lie: Co–Co +29.1 (1 at 2.47 Å, parallel), −6.6 to +37.1 (3 at 2.56 Å, parallel), +5.3 (1 at 2.98 Å, opposed), +3.2 (0.5 at 2.98 Å, opposed), −1.9 (0.5 at 2.98 Å, opposed), −4.5 to −0.7 (4 at 3.90 Å, opposed); U–Co −7.7 to +16.7 (4 at 2.83 Å, half opposed), −9.0 to +3.8 (8 at 2.97 Å, half opposed), +5.5 (3 at 4.61 Å, 67% opposed), +2.9 (4 at 4.61 Å, half opposed), +1.0 (1 at 4.61 Å, parallel). They are chosen by strength, number and nearness, and the strongest left out is U–Co −2.1 to +6.6 (4 at 4.59 Å, half opposed).", "All of one atom's couplings add up to: U +37.1, Co +104 meV. In such a sum each counts as positive where it favours this order. The model fades them out between 7 and 14 Å, and each sum is of the faded ones, though the chief couplings are given whole. Pairs that the crystal's symmetry relates have different couplings in this order, which no Heisenberg model on a rigid lattice would give. One cause may be that the order strains the cell, so that the pairs' lengths differ from those listed by up to 0.17 Å. The couplings are therefore averaged, and then add up to: U +2.34, Co +95.7 meV. In the model, parallel spins lie 4.1 meV per spin above this order, with the structure held.", "Cooled in UppASD, the model ends in a spiral or canted state, 1.9 meV per spin below this order. That gain is 4.6% of the cooled state's energy. In that state the U–Co pairs at 4.61 Å that are opposed in this order have a mean cosine of +0.17, and the U–Co pairs at 4.61 Å that are parallel in this order have a mean cosine of +0.18. That is for the averaged couplings. With those that were calculated, a small turn lowers this order's energy.", "In a classical Monte Carlo (UppASD) the cooled state orders at 66 K, against 370 K in mean field. That state isn't the collinear order that was calculated. Couplings from small turns may not hold so far from the calculated order, so they suggest only that turning some spins would lower it. Pairs with the small moments of Co carry 97% of the couplings. Such moments change their size as they turn, which the model leaves out, so the temperatures are rough. The Curie–Weiss temperature is +197 K. In a ferrimagnet the Curie–Weiss temperature describes only the susceptibility far above the transition, and says little about the transition itself.", "The remaining notes are on the crystal's structure and ground state.", "The ground state's moments on uranium are the spins alone, without the orbital moments that spin–orbit coupling brings. The real moments on uranium, and their order, may be quite different, and in many such metals they vanish.", "The magnetic order is undecided, since the lowest states are too close to rank with confidence.", "In its magnetic order, a distortion strains the crystal by up to 0.7% and shifts atoms by up to 0.10 Å, which is averaged out in the structure that is given.", "Spin–orbit coupling takes the ground state's density of states at the Fermi level from 0.41 to 0.52 per eV per atom."]}, "run_times": {"this_property": ["r²SCAN single point (18 atoms, 96 k-points, spin-polarised, light settings): 17 s on 16 vCPUs (AMD EPYC).", "r²SCAN single point with exchange couplings (18 atoms, 500 k-points, spin-polarised): 2.3 h on 32 vCPUs (AMD EPYC).", "UppASD, classical Heisenberg Monte Carlo temperature scan with the model's ground state (10 spins and 3,264 couplings per cell, supercells of some thousands of spins): 55 s on 16 vCPUs (AMD EPYC).", "Together these used 74 vCPU-hours."]}}